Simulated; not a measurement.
{"formula": "CuSi2P3", "space_group": "Imm2", "property": "vacancy", "of": {"defect": "Si vacancy", "charge": 0}, "method": {"name": "r²SCAN supercell, relaxed in a fixed cell", "program": "dft", "known_error": "In 25 pure metals the vacancy's energy was 0.3 eV from the measured one on average and up to 1.1 eV off; no alloy or metallic compound was checked, and of magnetic compounds only two oxides, whose O vacancies were 0.3 and 0.9 eV too high."}, "caution": "The crystal's structure or ground state is in some doubt; see the notes after the results.", "values": {"formation_energy_with_its_atom_put_in_its_element_eV": null, "element_as": null, "change_of_net_moment_muB": null}, "structure": {"cell": {"a": 3.682, "b": 11.034, "c": 5.274}, "sites": [["Cu", "2a", 0, 0, 0], ["Si", "4d", 0, 0.3367, 0.0096], ["P", "2b", 0, 0.5, 0.2521], ["P", "4d", 0, 0.1664, 0.2505]], "relaxed_in": "r²SCAN", "starting_structure": "a calculated one from the Alexandria database"}, "ground_state": {"method": "r²SCAN", "program": "dft", "energy_above_hull_meV_per_atom": 5, "magnetic_order": "none"}, "notes_on_the_results": {"notes": ["Its energy isn't settled. The electrons or holes that it frees crowd the bands of so small a supercell, which can make its energy far too high. In a supercell of 54 atoms that repeats every 11.0 Å, the calculation gave 2.53 eV for the vacancy, against Si (space group Fd-3m). A lone vacancy's energy in this crystal may be very different, so nothing here counts as a value. A learned potential (PET-OMat) gave DFT its first guess.", "The remaining notes are on the crystal's structure and ground state.", "The crystal lies 5 meV per atom above another structure of this formula, one from Alexandria in space group Cc.", "The ground state's bands, in r²SCAN, touch or overlap only slightly, and that functional can close a real gap."]}, "run_times": {"this_property": ["The learned potential PET-OMat, relaxations of a supercell with a vacancy (53 atoms, 1 defect position): 43 s on 16 vCPUs (AMD EPYC).", "r²SCAN relaxation in a fixed cell, 2 runs (16 k-points): 1.7 min (53 atoms, 6 steps) and 2.1 min (54 atoms, 4 steps) on 16 vCPUs (AMD EPYC).", "r²SCAN single point, 4 runs (53 atoms): from 46 s (16 k-points) to 3.7 min (144 k-points) on 16 vCPUs, summing to 9.0 min.", "r²SCAN single point, 2 runs (6 atoms): 6 s (144 k-points) and 23 s (1,296 k-points) on 4 vCPUs (Intel Xeon).", "Together these used 3.6 vCPU-hours.", "Its runs, timed or not, include those on the perfect crystal, but not any shared ones behind its element's energy."]}}